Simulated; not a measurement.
{"formula": "Sc8MgIr2", "space_group": "C2/m", "property": "Bader charges", "method": {"name": "r²SCAN, with Bader's analysis of the density", "program": "our DFT code", "known_error": "In our tests on over 100 crystals, our DFT code's and VASP's mean charges of an element differed by 0.01 e in the median, and by about 0.3 e at most, in perchlorates, where our DFT code's match a calculation with all the electrons."}, "notes": ["Sites are numbered by element in the order of the structure's list, and are given only where an element's atoms differ by 0.05 e or more.", "A Bader charge is not an oxidation state: in a salt it's usually smaller, and in an alloy it also counts how the atoms share the space.", "Our own script averages the atoms' charges, and gives any maximum of the density on a bond between two like atoms of a non-metal or metalloid to those atoms.", "Electrons between the atoms, as in an electride, count as an atom's unless the density has a maximum there.", "The values leave out spin–orbit coupling."], "caution": "The crystal's structure or ground state is in some doubt; see the notes after the results.", "structure": {"cell": {"a": 16.592, "b": 4.579, "c": 6.811, "beta": 109.77}, "sites": [["Sc", "4i", 0.0992, 0, 0.4846], ["Sc", "4i", 0.1775, 0, 0.9547], ["Sc", "4i", 0.3019, 0, 0.6903], ["Sc", "4i", 0.4617, 0, 0.2448], ["Mg", "2a", 0, 0, 0], ["Ir", "4i", 0.3111, 0, 0.3061]], "relaxed_in": "r²SCAN", "starting_structure": "a calculated one from the Alexandria database"}, "values": {"mean_charges_e": {"Sc": 1.16, "Mg": -1.97, "Ir": -3.64}, "charges_of_unlike_sites_e": {"Sc1": 1.14, "Sc2": 1.29, "Sc3": 1.36, "Sc4": 0.86}, "mean_basin_volumes_Å3": {"Sc": 15.4, "Mg": 39.4, "Ir": 40.2}, "electrons_outside_the_atoms_per_formula_unit": 0.05}, "ground_state": {"method": "r²SCAN", "program": "our DFT code", "energy_above_hull_meV_per_atom": 76, "magnetic_order": "antiferromagnetic"}, "notes_on_the_results": {"notes": ["The density has maxima away from the nuclei, whose 0.05 electrons per formula unit belong to no atom.", "The remaining notes are on the crystal's structure and ground state.", "DFT often gives a metal weak moments that the real one lacks, so this one's may not be real."]}, "run_times": {"this_property": ["Our DFT code, r²SCAN single point with Bader charges (22 atoms, 216 k-points, spin-polarised): 2.1 min on 16 vCPUs (AMD EPYC)."]}}